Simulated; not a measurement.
{"formula": "BaSiO3", "space_group": "P2_12_12_1", "property": "point defect", "of": {"defect": "interstitial H"}, "method": {"name": "HSE06 supercell at one k-point, with the atoms relaxed from where r²SCAN left them after a search in PBEsol, and corrected for its size, with r²SCAN's changes of energy in a larger supercell of 160 atoms", "program": "VASP 6.6.1, with our DFT code for the band gap and the permittivities, and pydefect 0.10.1 for the correction", "known_error": "Hydrogen's levels were 0.09 eV from measured ones on average in eight semiconductors, though in wide gaps it came out deep where a shallow state is also seen; those tests had no larger supercell and no relaxation in the hybrid."}, "notes": ["Charges from +1 to −1 were calculated, in a supercell of 80 atoms whose images lie 10.8 Å apart. There, at one mean-value k-point, away from Γ, VASP relaxed 17 defect structures with PBEsol, and then, with r²SCAN, the best at each charge that the defect held. A relaxation stops, often at its first step in the second functional, once it is predicted to gain under 4 meV more in the first or 8 meV in the second, and that gain is counted. One that runs out of steps may have up to 50 meV left. The size correction (after Kumagai and Oba) uses a static permittivity of 10.3 to 16.2 by axis.", "Only its likeliest places were calculated, so a lower one may have been missed. Only the nearest neighbours are listed, so longer bonds may be left out.", "The remaining notes are on the crystal's structure and ground state.", "A real form can lie above another if it is made at high pressure or temperature. DFT can also misrank two forms, as r²SCAN puts rutile above anatase, and hcp Co above bcc.", "The gap in r²SCAN is typically 20 to 30% too narrow, by our tests."], "caution": "Some of these results are doubtful; see the notes after them.", "values": {"host_band_gap_eV": 6.39, "stable_charges": [1, -1], "transition_levels": [{"charges": "+1/-1", "above_valence_band_eV": 4.39, "below_conduction_band_eV": 2.0}]}, "structure": {"cell": {"a": 4.589, "b": 5.618, "c": 12.475}, "sites": [["Ba", "4a", 0.229, 0.1867, 0.1426], ["Si", "4a", 0.1759, 0.8004, 0.9266], ["O", "4a", 0.1771, 0.2794, 0.5434], ["O", "4a", 0.2408, 0.0762, 0.904], ["O", "4a", 0.2436, 0.6141, 0.8329]], "relaxed_in": "r²SCAN", "starting_structure": "a calculated one from the Materials Project"}, "ground_state": {"method": "r²SCAN", "program": "our DFT code", "energy_above_hull_meV_per_atom": 15, "magnetic_order": "none"}, "notes_on_the_results": {"notes": ["VASP then relaxed the perfect cell and three of the defect's structures in HSE06, on the same lattice. The perfect cell's atoms moved by up to 0.02 Å, which gained 0.03 eV, and the defect's structures were given the same moves beforehand. The valence-band top is the perfect cell's highest level, moved by r²SCAN's step from its k-point to the true top. The gap of 6.39 eV is HSE06's by our DFT code on r²SCAN's structure, plus the 0.01 eV by which relaxing widened it at the cell's k-point.", "With r²SCAN, VASP also relaxed the states that are stable or nearly so in a larger supercell, of 160 atoms whose images lie 14.5 Å apart, and corrected them likewise. That changed their energies by −0.10 eV at +1, 0.00 eV at 0 and +0.05 eV at −1. HSE06 wasn't run in that cell, and its energies at those charges are given the same changes.", "As the Fermi level rises through the gap, the defect's charge goes from +1 to −1. (+1/−1) lies 4.39 eV above the valence-band top and 2.00 eV below the conduction-band bottom. It takes more than one electron at once (negative U), and there the charge 0 lies 1.21 eV higher.", "Counting from the valence-band top, the study from r²SCAN's energies, in HSE06's gap of 6.38 eV on r²SCAN's structure, has (+1/−1) at 4.29 eV.", "At a charge of +1, it has 1 O at 1.02 Å. At a charge of −1, it has 1 Si at 1.67 Å and 1 Ba at 2.52 Å.", "The defect's own relaxation in HSE06 gained 0.03 eV at +1, 0.01 eV at 0 and 0.03 eV at −1.", "From H₂ gas at 1000 K and 1 bar, whatever else that would form, H⁺ costs −2.38 eV with the Fermi level at the valence-band top.", "HSE06 often makes so wide a gap too narrow, by a few tenths of an eV or, in the widest, by over 2 eV, so levels may lie further from one edge or both than is given, and one just inside the true gap may be missed.", "The remaining notes are on the crystal's structure and ground state.", "The crystal lies 15 meV per atom above another structure of this formula, one from the Materials Project in space group C2/c."]}, "run_times": {"this_property": ["Our DFT code, r²SCAN single point (20 atoms, 32 k-points): 8 s on 4 vCPUs (AMD EPYC 9R45).", "Our DFT code, HSE06 single point with band energies (20 atoms, 18 k-points, bands at 7 k-points): 71 s on 16 vCPUs (AMD EPYC 9R45).", "Our DFT code, r²SCAN single point with band energies (20 atoms, 64 k-points, bands at 4 k-points): 16 s on 4 vCPUs (Intel Xeon 6975P-C).", "Our DFT code, r²SCAN DFPT Γ-point phonons, permittivity and Born charges with their ground state (20 atoms, 32 k-points, further k-points of its own for the field's response): 47 s on 16 vCPUs (AMD EPYC).", "pydefect, finite-size charge corrections, 20 runs: 2 s each on 4 vCPUs (Intel Xeon), summing to 40 s.", "Its runs, timed or not, include those on the perfect crystal, and the semilocal search for the defect's structures."]}}